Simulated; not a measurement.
{"formula": "MgGaSn2", "space_group": "Cmmm", "property": "electric field gradients and quadrupole couplings", "method": {"name": "r²SCAN", "program": "dft", "known_error": "In our tests on 74 crystals, 83 quadrupole couplings of various elements lay typically 10% from the measured ones, and within 25% four times in five, though small ones can be far off."}, "notes": ["The gradients are for atoms at rest. Vzz is the tensor's principal value of largest size. A coupling is the size of eQVzz/h, for the isotope's tabulated quadrupole moment Q (Stone, IAEA, INDC(NDS)-0833, 2021).", "Spin–orbit coupling is left out, which can move the gradients at and beside Sn. In our tests it moved some heavy elements' by next to nothing, and Bi's in Bi₂Se₃ by over half.", "The remaining notes are on the crystal's structure and ground state.", "r²SCAN puts grey tin, the reference for Sn, about 0.1 eV per atom too far below white tin, the metal (against the real difference in Mehl et al., arXiv:2010.07168). So a metal's formation energy can be about 0.1 eV too high for each Sn atom, as our fit to measured intermetallics also finds, with a wide scatter. That changes its energy above the hull only where elemental Sn is a competing phase."], "caution": "Some of these results are doubtful; see the notes after them.", "values": {"sites": {"Mg": {"Vzz_1e21_V_per_m2": 0.2, "asymmetry": 0.3, "isotope": "25Mg", "quadrupole_coupling_size_MHz": 0.959, "highest_NQR_line_MHz": 0.283}, "Ga": {"Vzz_1e21_V_per_m2": 1.33, "asymmetry": 0.08, "Vzz_axis": "along c (towards a neighbouring Ga)", "isotope": "69Ga", "quadrupole_coupling_size_MHz": 5.51, "highest_NQR_line_MHz": 2.76}, "Sn": {"Vzz_1e21_V_per_m2": -10.8, "asymmetry": 0.37}}}, "structure": {"cell": {"a": 6.534, "b": 8.477, "c": 3.337}, "sites": [["Mg", "2a", 0, 0, 0], ["Ga", "2b", 0.5, 0, 0], ["Sn", "4f", 0.25, 0.25, 0.5]], "relaxed_in": "r²SCAN", "starting_structure": "a calculated one from the Alexandria database"}, "ground_state": {"method": "r²SCAN", "program": "dft", "energy_above_hull_meV_per_atom": 172, "magnetic_order": "none"}, "notes_on_the_results": {"notes": ["At Ga, a coarser mesh of k-points changes the gradient by 6%.", "By Löwdin's projections, Ga's p orbital along the axis of Vzz holds 0.57 electrons, and the two across it 0.65 each on average. These counts move charge from anions to cations, so they compare only between sites with like neighbours, and to about 0.03 electron. In our tests an imbalance of under 0.2 electron followed the gradient poorly.", "At Mg and Sn, a coarser mesh of k-points may change the gradient by up to a quarter, or by 0.04 × 10²¹ V/m² where it is small."]}, "run_times": {"this_property": ["r²SCAN single point with electric field gradients, 2 runs (4 atoms): 12 s (10,982 k-points) and 18 s (4,056 k-points) on 16 vCPUs.", "r²SCAN single point (4 atoms, 2,200 k-points): 40 s on 4 vCPUs (Intel Xeon).", "Together these used 11 vCPU-minutes."]}}